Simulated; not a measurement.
{"material": "A free film of polar orthorhombic (Pca2₁) Hf0.5Zr0.5O2 with (100) faces, 6 layers of cations thick, at its crystal's own lattice, with 1 × (NH3 taken up) on each face of the cell", "series": ["A free film of polar orthorhombic (Pca2₁) Hf0.5Zr0.5O2 with (100) faces, 6 layers of cations thick, at its crystal's own lattice, with both faces ended alike. What changes is the ending.", "A free film of a compound in the phase polar orthorhombic (Pca2₁) with (100) faces, 6 layers of cations thick, at its crystal's own lattice, with 1 × (NH3 taken up) on each face of the cell. What changes is the compound.", "A free film of Hf0.5Zr0.5O2 with faces that come from the fluorite cube's {100}, 6 layers of cations thick, at its crystal's own lattice, with 1 × (NH3 taken up) on each face of the cell. What changes is the phase and its face.", "A free film of polar orthorhombic (Pca2₁) Hf0.5Zr0.5O2 with (100) faces, 6 layers of cations thick, at its crystal's own lattice, with n × (NH3 taken up) on each face of the cell. What changes is the number n."], "method": "Plane-wave PAW DFT in VASP 6.6.1, with static nuclei and a 600 eV cutoff, on a neutral periodic film of Zr6Hf6O24H6N2 with 14 Å of vacuum and a dipole correction. It was cut from the crystal's r²SCAN+rVV10 structure (indexed on a cell of 5.248, 5.039 and 5.061 Å at 90.0°, 90.2° and 90.0°), with a face of 5.039 × 5.061 Å at 90.0°. Hf and Zr fill alternate planes, which cross the film. Energies are on a 2×2 k-mesh that is shifted off Γ. Levels are on a 2×2 one with Γ, which can miss a band's edge, and so are HSE06's energies, as differences from r²SCAN+rVV10's. One-shot HSE06 is HSE06's energy and levels on r²SCAN+rVV10's orbitals, without self-consistency. There is no vibrational energy, substrate or electrode. The learned potential PET-MAD, with an electrostatic term of ours, relaxed 966 arrangements of a face on 1 cut of the crystal, with the inside held, and then 48 whole films. It also relaxed 3 starts made from the forms that like films take at another thickness or strain, in a smaller cell or in a like compound, or from its own with Hf and Zr exchanged. With steps from PET-MAD, r²SCAN+rVV10 relaxed 6 structures, and this is the lowest that keeps the phase. The others ended +0.08, +0.09, +0.16, +0.16 and -0.24 eV from it. No larger cell was searched, and no other phase unless this film or a like one fell into it. Every atom was free, with no symmetry. The other functionals' values are single points on that structure and on its crystal's. By our own marks, a film keeps its phase if at most a twentieth of its middle layers' bonds break, as few are new, and as vectors they lie within 0.35 Å of the crystal's on average. A bond that moves by over 1.2 Å counts as broken.", "known_errors": ["r²SCAN+rVV10's adsorption energies of water, with no vibrations, against 10 heats measured on oxides' powders: 39% off on average (our mark is 25%), and 10 are too large in size; the changes between them are 59% off (mark 50%), and 26 of 33 go the right way. This missed our marks.", "r²SCAN+rVV10's adsorption energies of water and ammonia, with no vibrations, against 6 from thermal desorption off single faces of TiO2 and MgO: 24% off on average (our mark is 25%), and 5 are too large in size; the changes between them are 40% off (mark 50%), and 6 of 6 go the right way. This met our marks.", "r²SCAN+rVV10's surface energies with water, against 7 measured on powders: 62% off on average (our mark is 25%), and 0 are too large in size; the changes between them are 92% off (mark 50%), and 13 of 17 go the right way. This missed our marks.", "The crystals' ionisation energies in HSE06, one-shot or self-consistent, against 9 from photoemission on oxides and GaN: 7% off on average (our mark is 10%), and 3 are too large in size; the changes between them are 71% off (mark 50%), and 24 of 27 go the right way. This missed our marks.", "A search with twice the effort, from another seed, found a lower form, by over 0.02 J/m², in 3 of 34 films with an ending or moved ions that keep their phase. The largest gain was 0.09 J/m², or 8% of their mean surface energy.", "The records give the forms so found, but a film with no such start may have missed as much.", "With hydrogen on the faces, the levels depend on which of several nearly tied arrangements is lowest. In 33 of our first 94 watered films with several forms, those within 0.1 eV of each other differed by over 0.5 eV in the vacuum's step, and by up to 1.9 eV, or 30% of an ionisation energy.", "In PBEsol, Quantum ESPRESSO's energies for each area differ from VASP's by 1.1% on average, in 82 of our bare films.", "On average over the 306 of our bare Hf0.5Zr0.5O2 films that had both, one-shot HSE06 differs from self-consistent HSE06 by 0.2% in the energy for each area, +0.05 eV (+0.6%) in the ionisation energy and +0.13 eV (+2.4%) in the gap."], "doubts": ["Some of these results are doubtful; see the notes after them."], "thickness_at_the_crystal's_density_nm": 1.57, "r²SCAN+rVV10_phase": "Of the 42 bonds that its middle has as cut, it has broken 0, and it has made 0 new. As vectors they lie 0.04 Å from the crystal's. The coordination there is 6.7. So it keeps its phase. It is only metastable, as another film that was found lies 0.24 eV a cell (20 meV per cation) lower in r²SCAN+rVV10, at the same lattice. Of the 42 bonds that that one's middle has as cut, it has broken 3, and it has made 3 new. As vectors they lie 0.57 Å from the crystal's. The coordination there is 6.5. So it has left its phase, as it was cut. Of the compound's crystals that we calculated, each turned and strained to fit, the nearest to its middle is monoclinic (P2₁/c), with the atoms a root-mean-square 0.19 Å off, and the next is non-polar orthorhombic (Pbcn), at 0.32 Å. That is no close fit.", "energies": {"about": "The film's energy over that of its crystal and the gases, for the area of its two faces, so it's their mean. The cell takes up 2 NH3, as free molecules at 0 K.", "surface_energy_J_per_m2": {"r²SCAN+rVV10": 1.022, "r²SCAN": 0.891, "PBEsol": 0.758, "LDA": 0.696, "one-shot HSE06": 0.848, "HSE06": 0.843, "spread_as_percent_of_the_main_value": 32}, "the_compound's_usual_phase": "monoclinic (P2₁/c)", "the_film's_energy_over_that_phase's_crystal_and_the_gases_meV_per_cation": {"r²SCAN+rVV10": 309.8, "r²SCAN": 290.9, "PBEsol": 256.4, "LDA": 227.9, "one-shot HSE06": 291.0, "HSE06": 290.1}, "its_own_crystal's_part_of_that_meV_per_cation": {"r²SCAN+rVV10": 38.7, "r²SCAN": 54.6, "PBEsol": 55.2, "LDA": 43.3, "one-shot HSE06": 66.1, "HSE06": 66.5}, "coverage": "3.92 × (NH3 taken up) per nm²", "energy_of_the_change_from_the_bare_film_eV": {"for": "each (NH3 taken up)", "r²SCAN+rVV10": -1.356, "r²SCAN": -1.132, "PBEsol": -1.25, "LDA": -1.793, "one-shot HSE06": -0.961, "HSE06": -0.964, "methods_agree_on_the_sign": "yes"}}, "r²SCAN+rVV10_stress": {"about": "The film's stress beyond its crystal's, as the mean of its two faces. It's positive where a face would shrink, and x is along the cell's first axis.", "surface_stress_N_per_m": {"xx": -1.34, "yy": -1.13, "xy": -1.74}}, "r²SCAN+rVV10_polarisation": {"the_crystal's_bound_charge_by_formal_charges": "0.04 e on each face of the cell (3 μC/cm²), positive on the top", "cations'_mean_shift_against_the_anions_along_x_y_and_the_normal_A": {"in_the_crystal": [0.0, -0.288, 0.015], "in_the_film's_middle": [0.001, -0.279, 0.006]}, "about_that_shift": "The film's is the crystal's, plus the mean change in each middle cation's offset from the centre of the 8 anions that are its nearest in the unstrained crystal.", "that_shift_in_the_middle_along_the_crystal's_as_percent_of_it": 97}, "levels_eV": {"the_top's_vacuum_over_the_bottom's": {"r²SCAN+rVV10": -0.23, "r²SCAN": -0.23, "PBEsol": -0.21, "LDA": -0.2, "HSE06": -0.24}, "about_the_edges": "Against the vacuum beside each face. The film's own edges are its last filled and first empty levels, wherever in the film they lie. The crystal's edges are those of the bulk, placed by the mean potential at the middle layers' cations, so they leave out surface states and confinement.", "the_film's_own_edges": {"r²SCAN+rVV10": {"top": {"ionisation_energy": 5.76, "electron_affinity": 2.02}, "bottom": {"ionisation_energy": 5.99, "electron_affinity": 2.25}, "gap": 3.74}, "one-shot HSE06": {"top": {"ionisation_energy": 6.44, "electron_affinity": 1.54}, "bottom": {"ionisation_energy": 6.67, "electron_affinity": 1.78}, "gap": 4.89}, "HSE06": {"top": {"ionisation_energy": 6.41, "electron_affinity": 1.61}, "bottom": {"ionisation_energy": 6.64, "electron_affinity": 1.85}, "gap": 4.8}}, "the_crystal's_edges": {"r²SCAN+rVV10": {"top": {"ionisation_energy": 6.58, "electron_affinity": 2.1}, "bottom": {"ionisation_energy": 6.82, "electron_affinity": 2.33}, "gap": 4.49}, "one-shot HSE06": {"top": {"ionisation_energy": 7.33, "electron_affinity": 1.63}, "bottom": {"ionisation_energy": 7.57, "electron_affinity": 1.86}, "gap": 5.71}, "HSE06": {"top": {"ionisation_energy": 7.32, "electron_affinity": 1.7}, "bottom": {"ionisation_energy": 7.55, "electron_affinity": 1.94}, "gap": 5.62}}, "change_in_the_crystal's_ionisation_energy_from_the_bare_film_as_the_faces'_mean": {"r²SCAN+rVV10": -1.18, "one-shot HSE06": -1.19, "HSE06": -1.19, "methods_agree_on_the_sign": "yes"}}, "r²SCAN+rVV10_structure": {"about": "Coordinations are Hoppe's effective ones, with their weighted bond lengths. An anion's charge is Bader's, with its hydrogens'. A face's anions are those down to 1.2 Å under its outer layer of cations.", "space_group_within_0.05_A": "P1", "its_cut_leaves_two_like_faces": true, "the_crystal": {"coordination": 6.8, "bond_A": 2.139, "bader_charge_e": 2.67, "anions": ["4 O on 3 cations at 2.11 Å, -1.33 e", "4 O on 4 cations at 2.18 Å, -1.34 e"]}, "layers_of_cations_from_the_top": {"coordination": [6.2, 6.6, 6.7, 6.7, 6.6, 6.1], "bond_A": [2.127, 2.133, 2.137, 2.137, 2.132, 2.124], "bader_charge_e": [2.61, 2.67, 2.67, 2.67, 2.66, 2.62]}, "spacings_between_them_A": [2.629, 2.634, 2.632, 2.636, 2.627], "their_changes_from_the_crystal's_percent": [0.2, 0.4, 0.3, 0.5, 0.1], "each_face's_anions_and_any_foreign_ones_inside": {"top": ["1 NH2 on 2 cations at 2.24 Å, -0.57 e", "1 O on 2 cations at 2.01 Å, -1.26 e", "1 O on 3 cations at 2.15 Å, -1.35 e", "1 OH on 2 cations at 2.15 Å, -0.70 e"], "bottom": ["1 NH2 on 2 cations at 2.24 Å, -0.57 e", "1 O on 2 cations at 2.01 Å, -1.26 e", "1 O on 3 cations at 2.15 Å, -1.35 e", "1 OH on 2 cations at 2.16 Å, -0.70 e"]}, "cell_A": [[5.039, 0.0, 0.0], [0.0, 5.061, 0.0], [0.0, 0.0, 31.6]], "fractional_positions": {"H": "0.4876 0.5375 0.7785; 0.6930 0.3031 0.7653; 0.1945 0.7050 0.7406; 0.1896 0.2237 0.2592; 0.6881 0.8196 0.2348; 0.4885 0.0590 0.2215", "N": "0.5566 0.4308 0.7537; 0.5551 0.9509 0.2463", "O": "0.4280 0.9223 0.7404; 0.0579 0.5678 0.7341; 0.9146 0.0914 0.6929; 0.4582 0.4819 0.6689; 0.4650 0.9861 0.6605; 0.9318 0.5841 0.6483; 0.0659 0.0886 0.6033; 0.5404 0.4726 0.5868; 0.5358 0.9774 0.5792; 0.0712 0.5846 0.5635; 0.9333 0.0881 0.5189; 0.4610 0.4759 0.5038; 0.4610 0.9795 0.4966; 0.9278 0.5863 0.4797; 0.0644 0.0906 0.4352; 0.5333 0.4786 0.4212; 0.5380 0.9815 0.4135; 0.0684 0.5915 0.3954; 0.9336 0.0956 0.3506; 0.4646 0.4909 0.3398; 0.4563 0.9943 0.3313; 0.9070 0.6003 0.3058; 0.0511 0.0890 0.2655; 0.4297 0.4388 0.2595", "Hf": "0.2760 0.2298 0.7105; 0.7362 0.2331 0.6305; 0.2686 0.2257 0.5469; 0.7299 0.2287 0.4636; 0.2656 0.2321 0.3805; 0.7070 0.2401 0.2945", "Zr": "0.7101 0.7296 0.7058; 0.2648 0.7255 0.6194; 0.7336 0.7271 0.5363; 0.2650 0.7293 0.4530; 0.7370 0.7412 0.3692; 0.2705 0.7418 0.2890"}}, "notes_on_the_results": {"doubts": ["The bare film that its change counts from is only metastable, 0.04 J/m² over one that has left the phase, in r²SCAN+rVV10.", "No barrier towards the lower film was calculated, so this one may only rest on a shoulder on the way there."]}, "run_times": ["a crystal's r²SCAN+rVV10 relaxation in VASP, with steps from PET-MAD, 5 runs (12 to 24 atoms): 246 to 776 s each on 16 vCPUs (AMD EPYC, Intel Xeon).", "a search of the faces with the learned potential PET-MAD, 5 runs (36 to 44 atoms): 199 to 372 s each on 16 vCPUs (AMD EPYC, Intel Xeon).", "a film's r²SCAN+rVV10 relaxation in VASP, with steps from PET-MAD, 8 runs (36 to 44 atoms): 480 to 817 s each on 16 vCPUs (AMD EPYC, Intel Xeon).", "relaxations with the learned potential PET-MAD, 5 runs (36 to 44 atoms): 27 to 52 s each on 8 vCPUs (AMD EPYC, Intel Xeon).", "a film's single points in VASP, in r²SCAN+rVV10, r²SCAN, PBEsol and the LDA, with Bader's charges by critic2, 2 runs (36 to 44 atoms): 488 to 816 s each on 16 vCPUs (AMD EPYC).", "a film's one-shot HSE06 single point in VASP, after one in r²SCAN+rVV10, 2 runs (36 to 44 atoms): 352 to 453 s each on 16 vCPUs (AMD EPYC, Intel Xeon).", "a film's HSE06 single point in VASP, after one in r²SCAN+rVV10, 2 runs (36 to 44 atoms): 1,780 to 2,840 s each on 32 vCPUs (AMD EPYC, Intel Xeon).", "a crystal's single points in VASP, in r²SCAN+rVV10, r²SCAN, PBEsol and the LDA, with Bader's charges by critic2 (12 atoms): 170 s on 8 vCPUs (AMD EPYC).", "a crystal's one-shot HSE06 single point in VASP, after one in r²SCAN+rVV10, 3 runs (12 atoms): 130 to 210 s each on 8 vCPUs (AMD EPYC).", "a crystal's HSE06 single point in VASP, after one in r²SCAN+rVV10 (12 atoms): 836 s on 16 vCPUs (AMD EPYC).", "a crystal's single points in VASP, in r²SCAN+rVV10, r²SCAN, PBEsol and the LDA, with Bader's charges by critic2, 2 runs (12 atoms): 169 to 322 s each on 16 vCPUs (AMD EPYC).", "a crystal's HSE06 single point in VASP, after one in r²SCAN+rVV10, 2 runs (12 atoms): 929 to 1,161 s each on 32 vCPUs (AMD EPYC).", "a molecule's r²SCAN+rVV10 relaxation in VASP, and its single points in the other functionals (4 atoms): 344 s on 16 vCPUs (Intel Xeon)."]}